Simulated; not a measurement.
{"formula": "Bi2MgPtO6", "space_group": "P2_1/c", "property": "quasiparticle band gap", "method": {"name": "G₀W₀ from r²SCAN, without phonons or spin–orbit coupling, but for the values that name the coupling", "program": "dft", "known_error": "In our tests on nine simple compounds of Tl, Pb or Bi, G₀W₀ from r²SCAN was 0.3 eV too wide on average with spin–orbit coupling."}, "notes": ["For the gap with spin–orbit coupling, each band edge is moved as the coupling moves it in r²SCAN.", "Excitons absorb light below this gap: by some tens of meV in a covalent semiconductor, by up to several tenths of an eV in an oxide, and by 1 to 4 eV where molecular ions or separate groups, such as NO₂⁻ or VO₄³⁻, hold them.", "The DFT code gives the quasiparticle levels, and our own scripts extrapolate them in plane waves and k-points and interpolate them onto a denser mesh of k-points.", "Coordinates of k are in the reciprocal axes of the conventional cell."], "caution": "Some of these results are doubtful; see the notes after them.", "structure": {"cell": {"a": 5.541, "b": 5.76, "c": 9.509, "beta": 123.99}, "sites": [["Bi", "4e", 0.2332, 0.0658, 0.7281], ["Mg", "2a", 0, 0, 0], ["Pt", "2d", 0.5, 0, 0.5], ["O", "4e", 0.1632, 0.0387, 0.2563], ["O", "4e", 0.2076, 0.6806, 0.0215], ["O", "4e", 0.3447, 0.2259, 0.0615]], "relaxed_in": "r²SCAN", "starting_structure": "a calculated one from the Alexandria database"}, "values": {"band_gap_eV": 2.81, "gap_type": "indirect", "valence_top_at": "zone-boundary point k = (0.5, 0, 0)", "conduction_bottom_at": "Γ", "least_direct_gap_eV": 3.04, "least_direct_gap_at": "Γ", "numerical_error_eV": 0.06, "quasiparticle_weight_at_valence_top": 0.76, "quasiparticle_weight_at_conduction_bottom": 0.79, "gap_between_the_same_states_in_r²SCAN_eV": 1.81, "gap_between_the_same_states_with_bare_exchange_eV": 9.8, "band_gap_with_spin_orbit_eV": 2.72, "least_direct_gap_with_spin_orbit_eV": 2.86}, "ground_state": {"method": "r²SCAN", "program": "dft", "energy_above_hull_meV_per_atom": 20, "band_gap_eV": 1.81, "band_gap_with_spin_orbit_eV": 1.7, "magnetic_order": "none"}, "notes_on_the_results": {"notes": ["In r²SCAN the conduction-band bottom is at the zone-boundary point k = (0.5, 0.5, −0.5), where G₀W₀'s band is too near its own bottom to tell which is lower.", "On 24 k-points, with the screening and the empty bands cut off at 100 eV, G₀W₀'s gap is an unconverged 2.66 eV. Extrapolating the mesh, from 12 and 24 points, changes that by −0.03 eV. Extrapolating the basis, by runs with harder PAW files and cutoffs of up to 260 eV on a coarser mesh, and by a remainder that is fitted to higher cutoffs in small cells, changes it by +0.18 eV. The numerical error is about ±0.06 eV, mostly from the basis."]}, "run_times": {"this_property": ["G₀W₀@r²SCAN quasiparticle energies with their ground state, 4 runs (20 atoms): from 20 s (2 k-points, 665 bands, 100 eV screening cutoff) to 63 s (2 k-points, 1,321 bands, 165 eV screening cutoff) on 4 vCPUs (Intel Xeon), summing to 2.9 min.", "G₀W₀@r²SCAN quasiparticle energies with their ground state, 2 runs (20 atoms): 11 s (24 k-points, 665 bands, 100 eV screening cutoff) and 15 s (2 k-points, 2,505 bands, 260 eV screening cutoff) on 16 vCPUs (AMD EPYC).", "r²SCAN single point with band energies (20 atoms, 36 k-points, bands at 12 k-points): 16 s on 4 vCPUs (Intel Xeon).", "r²SCAN+SOC single point with band energies (20 atoms, 36 k-points, with a search for the band edges over many further k-points): 10 s on 16 vCPUs (AMD EPYC).", "Together these used 22 vCPU-minutes."]}}